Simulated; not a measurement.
{"material": "amorphous Zr₀.₇La₀.₃O₁.₈₅ on monolayer MoS₂", "family": "amorphous insulators on monolayer channels", "design": {"channel": "MoS2", "host": "Zr", "guest": "La", "share": 0.3, "nitrogen": 0}, "what": "one cell of amorphous Zr₀.₇La₀.₃O₁.₈₅", "formula": "La10Zr24O63", "method": "Quenched from the melt with the learned potential PET-MAD, which also gave the vibrations, and relaxed with its cell in r²SCAN (our DFT code). The gap with vibrations is from one snapshot, so its difference from the gap at rest is noisy. A gap is at Γ. It passes over one filled level for every 20 anions, and up to as many empty ones that are spread over fewer than ten atoms. The optical permittivity is from r²SCAN in VASP.", "check_against_measurements": {"summary": "This method failed its check, against 20 barriers for holes by photoemission on MoS₂ and WS₂ of one or more layers. A change of insulator was 1.31 eV off (root mean square), where 0.5 was allowed and predicting no change gives 1.28. The values were 1.0 eV off, and the worst, one each of TiO₂ and ZnO, 2.5 eV. Three changes of channel on silica were 0.95 eV off, against 0.57. Six conduction edges by internal photoemission were from 0.4 eV too low to 1.4 eV too high. These figures are from before hydrogen was tethered to the anions in the melt. The channel's gap, which the barrier for electrons subtracts, is unchecked, as are the density, the permittivity and the bonds.", "properties": {}}, "caveats": ["By our own rule, a cell is partly crystallised if its cations' strongest Bragg peak is over half a perfect crystal's. Glassy ones have 0.15 to 0.4 of it, and some lie between.", "The hybrid's gaps of these glasses can miss those of real films by about 2 eV either way. Silica's is 9.9 eV against a measured 8.9 (Afanas'ev and Stesmans, 2000)."], "quench_ps": 13.8, "partly_crystallised": false, "density_g_cm3": 5.249, "optical_permittivity_zz": 4.107, "gap_ev": {"r2scan": 4.378, "hse06": 5.45, "dielectric_dependent_pbe0": 6.151, "dielectric_dependent_pbe0_with_vibrations": 5.865}, "cations": {"La": {"anions_around": 7.0, "median_bond_angstrom": 2.482}, "Zr": {"anions_around": 5.875, "median_bond_angstrom": 2.088}}, "largest_force_left_ev_angstrom": 0.051, "structure_from_learned_potential": {"lattice_angstrom": [[11.317, 0.0, 0.0], [0.0, 11.317, 0.0], [0.0, 0.0, 11.317]], "sites_fractional": [["O", 0.0979, 0.7384, 0.3366], ["Zr", 0.353, 0.5039, 0.1672], ["O", 0.595, 0.3119, 0.002], ["O", 0.2393, 0.2877, 0.723], ["Zr", 0.3573, 0.9021, 0.2596], ["Zr", 0.2931, 0.993, 0.9955], ["O", 0.7864, 0.3818, 0.1302], ["Zr", 0.265, 0.9403, 0.5059], ["O", 0.5939, 0.195, 0.4506], ["O", 0.3601, 0.3902, 0.0016], ["La", 0.9981, 0.7729, 0.6664], ["O", 0.678, 0.688, 0.3189], ["O", 0.5512, 0.5569, 0.9058], ["O", 0.986, 0.7796, 0.0929], ["O", 0.0914, 0.3054, 0.2352], ["La", 0.511, 0.7426, 0.0345], ["Zr", 0.2953, 0.8243, 0.7587], ["Zr", 0.456, 0.22, 0.3567], ["O", 0.4151, 0.1206, 0.9102], ["Zr", 0.6276, 0.0139, 0.1586], ["O", 0.9588, 0.5046, 0.2995], ["O", 0.4424, 0.4271, 0.7228], ["O", 0.53, 0.165, 0.196], ["La", 0.8695, 0.1506, 0.629], ["O", 0.3227, 0.5628, 0.339], ["O", 0.1105, 0.0195, 0.0155], ["O", 0.1923, 0.8122, 0.6002], ["O", 0.5051, 0.1519, 0.6954], ["O", 0.224, 0.0199, 0.8188], ["Zr", 0.8512, 0.5484, 0.8537], ["O", 0.9812, 0.5003, 0.9885], ["O", 0.1304, 0.48, 0.4834], ["La", 0.1296, 0.2555, 0.4465], ["O", 0.1389, 0.7962, 0.8359], ["O", 0.0095, 0.2004, 0.8184], ["O", 0.8668, 0.6997, 0.5228], ["O", 0.4404, 0.7483, 0.2241], ["O", 0.4505, 0.9605, 0.1161], ["O", 0.2327, 0.8649, 0.1294], ["Zr", 0.7688, 0.2286, 0.008], ["Zr", 0.3739, 0.5083, 0.8637], ["La", 0.8838, 0.4771, 0.538], ["La", 0.3334, 0.4847, 0.5557], ["O", 0.5103, 0.5815, 0.5214], ["O", 0.7557, 0.628, 0.0017], ["O", 0.7283, 0.1703, 0.8064], ["Zr", 0.8473, 0.0587, 0.3334], ["O", 0.9561, 0.2457, 0.0488], ["Zr", 0.1273, 0.5702, 0.331], ["Zr", 0.0315, 0.0282, 0.8512], ["O", 0.8853, 0.968, 0.9335], ["O", 0.9841, 0.9716, 0.6923], ["O", 0.2183, 0.1004, 0.569], ["O", 0.6153, 0.7947, 0.5113], ["O", 0.7357, 0.5514, 0.713], ["O", 0.7711, 0.3299, 0.5978], ["O", 0.3353, 0.6212, 0.0152], ["Zr", 0.654, 0.4824, 0.045], ["La", 0.5728, 0.0028, 0.5248], ["O", 0.9284, 0.1786, 0.4299], ["O", 0.2765, 0.1444, 0.1062], ["O", 0.3896, 0.8658, 0.9078], ["La", 0.1292, 0.6501, 0.9844], ["O", 0.6671, 0.9557, 0.3203], ["O", 0.7911, 0.9881, 0.5013], ["O", 0.3365, 0.3052, 0.4614], ["O", 0.894, 0.728, 0.8454], ["La", 0.6329, 0.3534, 0.7369], ["Zr", 0.9648, 0.4147, 0.1463], ["O", 0.1626, 0.5249, 0.1595], ["O", 0.3819, 0.6702, 0.7456], ["O", 0.0168, 0.0555, 0.241], ["O", 0.0173, 0.3136, 0.6095], ["O", 0.3953, 0.8292, 0.4288], ["Zr", 0.5142, 0.691, 0.3845], ["O", 0.7755, 0.3903, 0.8988], ["Zr", 0.0654, 0.873, 0.2296], ["O", 0.1966, 0.9503, 0.341], ["Zr", 0.5877, 0.0584, 0.8302], ["O", 0.1956, 0.5007, 0.83], ["O", 0.9772, 0.5129, 0.7286], ["O", 0.403, 0.0497, 0.3821], ["O", 0.7772, 0.1237, 0.177], ["Zr", 0.8411, 0.8107, 0.997], ["Zr", 0.3239, 0.1337, 0.7166], ["Zr", 0.7727, 0.8007, 0.4133], ["Zr", 0.092, 0.1627, 0.129], ["O", 0.5315, 0.5432, 0.154], ["La", 0.5913, 0.6929, 0.6905], ["O", 0.3937, 0.339, 0.2192], ["O", 0.8985, 0.8826, 0.3095], ["O", 0.62, 0.9107, 0.749], ["O", 0.3813, 0.9523, 0.6511], ["Zr", 0.4348, 0.2396, 0.0623], ["O", 0.6848, 0.8606, 0.0701], ["Zr", 0.084, 0.3608, 0.7658], ["O", 0.6489, 0.0886, 0.995]]}, "structure_after_r2scan": {"lattice_angstrom": [[11.346, 0.019, -0.094], [0.019, 11.135, -0.131], [-0.094, -0.131, 11.487]], "sites_fractional": [["O", 0.1102, 0.7412, 0.3457], ["Zr", 0.3523, 0.5151, 0.164], ["O", 0.5941, 0.3137, 0.9979], ["O", 0.244, 0.287, 0.7272], ["Zr", 0.3552, 0.9075, 0.2587], ["Zr", 0.2945, 0.9948, 0.9967], ["O", 0.7881, 0.3866, 0.1242], ["Zr", 0.2576, 0.9244, 0.5082], ["O", 0.5878, 0.2094, 0.4523], ["O", 0.3567, 0.3936, 0.9989], ["La", 0.9971, 0.7564, 0.6724], ["O", 0.6754, 0.6881, 0.3248], ["O", 0.546, 0.5637, 0.9066], ["O", 0.9834, 0.7823, 0.1003], ["O", 0.091, 0.307, 0.2351], ["La", 0.5125, 0.7472, 0.0352], ["Zr", 0.2922, 0.8247, 0.7613], ["Zr", 0.4558, 0.2317, 0.3495], ["O", 0.419, 0.1188, 0.9128], ["Zr", 0.6287, 0.0202, 0.1596], ["O", 0.9588, 0.5089, 0.2972], ["O", 0.4437, 0.4278, 0.7219], ["O", 0.5342, 0.1764, 0.1922], ["La", 0.8768, 0.1451, 0.6303], ["O", 0.3213, 0.5658, 0.3374], ["O", 0.1141, 0.022, 0.01], ["O", 0.188, 0.7987, 0.6036], ["O", 0.506, 0.1425, 0.6964], ["O", 0.2281, 0.0202, 0.8182], ["Zr", 0.8506, 0.5445, 0.8526], ["O", 0.9829, 0.4974, 0.9847], ["O", 0.127, 0.4793, 0.4812], ["La", 0.133, 0.2445, 0.4425], ["O", 0.135, 0.8086, 0.8391], ["O", 0.0153, 0.1936, 0.8153], ["O", 0.864, 0.6927, 0.5242], ["O", 0.4363, 0.7477, 0.2249], ["O", 0.45, 0.9621, 0.1177], ["O", 0.2276, 0.8711, 0.1336], ["Zr", 0.7712, 0.2303, 0.0061], ["Zr", 0.3716, 0.5084, 0.8628], ["La", 0.893, 0.4669, 0.5284], ["La", 0.3305, 0.4875, 0.5584], ["O", 0.5048, 0.5822, 0.5181], ["O", 0.7556, 0.6306, 0.9964], ["O", 0.7289, 0.1616, 0.8005], ["Zr", 0.8466, 0.0585, 0.3332], ["O", 0.9565, 0.2459, 0.0475], ["Zr", 0.13, 0.5683, 0.3309], ["Zr", 0.0345, 0.0163, 0.8487], ["O", 0.8886, 0.9665, 0.9326], ["O", 0.9812, 0.9601, 0.6903], ["O", 0.2223, 0.0934, 0.5689], ["O", 0.6123, 0.8002, 0.5128], ["O", 0.7298, 0.5528, 0.7194], ["O", 0.7779, 0.327, 0.5975], ["O", 0.331, 0.6259, 0.0131], ["Zr", 0.653, 0.485, 0.0403], ["La", 0.567, 0.0128, 0.5143], ["O", 0.9297, 0.1787, 0.4307], ["O", 0.277, 0.1502, 0.1046], ["O", 0.3853, 0.8611, 0.9109], ["La", 0.1254, 0.655, 0.9839], ["O", 0.6703, 0.9589, 0.3173], ["O", 0.7845, 0.9921, 0.5025], ["O", 0.3327, 0.3073, 0.4566], ["O", 0.9093, 0.721, 0.8557], ["La", 0.6345, 0.3479, 0.7283], ["Zr", 0.9677, 0.4189, 0.1434], ["O", 0.1596, 0.5293, 0.1578], ["O", 0.3747, 0.6659, 0.7435], ["O", 0.0123, 0.0539, 0.2354], ["O", 0.0272, 0.3072, 0.6081], ["O", 0.3933, 0.8352, 0.4269], ["Zr", 0.512, 0.6923, 0.3848], ["O", 0.7733, 0.3863, 0.8961], ["Zr", 0.0648, 0.8722, 0.239], ["O", 0.1969, 0.9624, 0.3457], ["Zr", 0.5906, 0.0526, 0.8344], ["O", 0.1931, 0.5051, 0.8277], ["O", 0.974, 0.5084, 0.7258], ["O", 0.4116, 0.0579, 0.3673], ["O", 0.7788, 0.1265, 0.1807], ["Zr", 0.841, 0.8112, 0.9994], ["Zr", 0.3254, 0.1298, 0.7172], ["Zr", 0.7713, 0.8014, 0.4212], ["Zr", 0.0908, 0.1612, 0.1274], ["O", 0.5327, 0.5461, 0.1489], ["La", 0.5836, 0.6915, 0.6923], ["O", 0.3919, 0.3488, 0.215], ["O", 0.9036, 0.8809, 0.3252], ["O", 0.6197, 0.8889, 0.7802], ["O", 0.3787, 0.9418, 0.6505], ["Zr", 0.4341, 0.2452, 0.0604], ["O", 0.688, 0.8637, 0.0742], ["Zr", 0.0863, 0.3574, 0.766], ["O", 0.654, 0.0889, 0.9959]]}, "run_times": ["r²SCAN and HSE06 on the channel in our DFT code, 2 runs (3 to 12 atoms): 8 to 30 s each on 16 vCPUs (AMD EPYC, Intel Xeon).", "melt, quench and vibrations of the glass with PET-MAD, 6 runs (97 atoms): 1,274 to 2,112 s each on 4 vCPUs (AMD EPYC, Intel Xeon).", "r²SCAN relaxation of the glass in our DFT code, 6 runs (97 atoms): 145 to 419 s each on 16 vCPUs (AMD EPYC).", "levels of the glass in our DFT code, once with HSE06 and twice with dielectric-dependent PBE0, 6 runs (97 atoms): 240 to 477 s each on 16 vCPUs (AMD EPYC, Intel Xeon).", "melt and quench of the film with PET-MAD, 16 runs (126 atoms): 1,556 to 3,026 s each on 4 vCPUs (AMD EPYC).", "relaxation of the sheet on the film with PET-MAD and D3, 16 runs (162 atoms): 496 to 998 s each on 4 vCPUs (AMD EPYC).", "r²SCAN+rVV10 relaxation of the stack in our DFT code, 16 runs (162 atoms): 68 to 155 s each on 16 vCPUs (AMD EPYC, Intel Xeon)."]}